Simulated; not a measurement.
{"formula": "Ni2Fe3V(PO4)6", "space_group": "R3", "property": "band gap", "method": {"name": "HSE06, without phonons or spin–orbit coupling", "program": "dft", "known_error": "In our tests on 44 magnetic insulators of 3d metals, HSE06 missed the measured gap, mostly an edge of absorption, by 0.7 eV on average, and was usually too wide."}, "notes": ["Excitations within a partly filled d shell can absorb light far below this gap.", "Coordinates of k are in the reciprocal axes of the conventional cell.", "The remaining notes are on the crystal's structure and ground state.", "r²SCAN+U can choose the wrong magnetic order, or give one to a crystal that really has none."], "caution": "The crystal's structure or ground state is in some doubt; see the notes after the results.", "values": {"band_gap_eV": 2.58, "gap_type": "direct", "valence_top_at": "Γ", "conduction_bottom_at": "Γ", "least_direct_gap_eV": 2.58, "sizes_of_the_largest_moments_within_atomic_spheres_μB": {"Fe": 4.05, "Ni": 1.78}}, "structure": {"cell": {"a": 8.529, "c": 20.295}, "sites": [["Ni", "3a", 0, 0, 0.0007], ["Ni", "3a", 0, 0, 0.499], ["Fe", "3a", 0, 0, 0.1414], ["Fe", "3a", 0, 0, 0.6432], ["Fe", "3a", 0, 0, 0.8555], ["V", "3a", 0, 0, 0.3535], ["P", "9b", 0.039, 0.369, 0.4151], ["P", "9b", 0.0379, 0.6684, 0.9143], ["O", "9b", 0.0116, 0.8253, 0.3089], ["O", "9b", 0.0092, 0.1715, 0.4206], ["O", "9b", 0.0226, 0.8361, 0.9287], ["O", "9b", 0.1375, 0.4622, 0.4779], ["O", "9b", 0.1459, 0.4607, 0.3539], ["O", "9b", 0.1469, 0.6845, 0.8542], ["O", "9b", 0.1648, 0.483, 0.74], ["O", "9b", 0.1674, 0.6855, 0.24]], "relaxed_in": "r²SCAN+U (U = 2.4 eV on Ni, 2.5 eV on Fe and 1 eV on V)", "starting_structure": "a calculated one from the Materials Project"}, "ground_state": {"method": "r²SCAN+U", "program": "dft", "energy_above_hull_meV_per_atom": 30, "band_gap_eV": 1.56, "magnetic_order": "ferrimagnetic", "kind_of_order_is_decided_in_this_method": false}, "notes_on_the_results": {"notes": ["Both edges belong to the minority spin.", "The valence bands are as high at the zone-boundary point k = (0, 0, 1.5), to within 0.01 eV.", "The conduction bands are as low at the zone-boundary point k = (0, 0, 1.5), to within 0.01 eV.", "The remaining notes are on the crystal's structure and ground state.", "The magnetic order is undecided, since the lowest states are too close to rank with confidence."]}, "run_times": {"this_property": ["HSE06 single point with band energies (36 atoms, 16 k-points, bands at 2 k-points, spin-polarised): 1.9 min on 16 vCPUs (AMD EPYC)."]}}